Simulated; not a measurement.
{"formula": "La2Rh3Sn", "space_group": "R-3m", "property": "Bader charges", "method": {"name": "r²SCAN, with Bader's analysis of the density", "program": "our DFT code", "known_error": "In our tests on over 100 crystals, our DFT code's and VASP's mean charges of an element differed by 0.01 e in the median, and by about 0.3 e at most, in perchlorates, where our DFT code's match a calculation with all the electrons."}, "notes": ["A Bader charge is not an oxidation state: in a salt it's usually smaller, and in an alloy it also counts how the atoms share the space.", "Our own script averages the atoms' charges, and gives any maximum of the density on a bond between two like atoms of a non-metal or metalloid to those atoms.", "Electrons between the atoms, as in an electride, count as an atom's unless the density has a maximum there.", "The values leave out spin–orbit coupling."], "values": {"mean_charges_e": {"La": 1.34, "Rh": -0.92, "Sn": 0.06}, "mean_basin_volumes_Å3": {"La": 20.8, "Rh": 20.7, "Sn": 19.1}}, "structure": {"cell": {"a": 5.86, "c": 12.397}, "sites": [["La", "6c", 0, 0, 0.3674], ["Rh", "9d", 0.5, 0, 0.5], ["Sn", "3a", 0, 0, 0]], "relaxed_in": "r²SCAN", "starting_structure": "a calculated one from the Alexandria database"}, "ground_state": {"method": "r²SCAN", "program": "our DFT code", "energy_above_hull_meV_per_atom": 18, "magnetic_order": "none"}, "run_times": {"this_property": ["Our DFT code, r²SCAN single point with Bader charges (6 atoms, 9×9×9 k-mesh): 23 s on 4 vCPUs (AMD EPYC)."]}}